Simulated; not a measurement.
{"formula": "CaTiO3", "space_group": "Pnma", "property": "dielectric response", "method": {"name": "r²SCAN perturbation theory, at 0 K", "program": "dft"}, "notes": ["The indices and the reflectance, at normal incidence, hold well below the gap and above the vibrations, and the polarisability is by Clausius and Mossotti's relation. A single permittivity is a mean over directions, and the single index and the reflectance follow from the mean electronic permittivity. The principal indices are listed lowest first, and the birefringence is their spread.", "Tensors have x along a and y in the plane of a and b, and a Born tensor is that of the atom at its site's listed position, with a row for each direction of the field. An element's sites are numbered in the structure's order.", "The listed frequencies are harmonic, at Γ and transverse, with each degenerate set given once, and a negative one is imaginary. Stability away from Γ wasn't calculated.", "The remaining notes are on the crystal's structure and ground state.", "The gap in r²SCAN is typically 20 to 30% too narrow, by our tests."], "caution": "Some of these results are doubtful; see the notes after them.", "values": {"static_permittivity": null, "electronic_permittivity": 5.64, "ionic_permittivity": null, "refractive_index": 2.38, "principal_refractive_indices": [2.369, 2.374, 2.383], "birefringence": 0.013, "reflectance_below_the_gap": 0.166, "electronic_polarisability_Å3_per_formula_unit": 8.08, "static_permittivity_tensor": null, "electronic_permittivity_tensor": [[5.68, 0, 0], [0, 5.63, 0], [0, 0, 5.61]], "born_charges_e": [{"site": "Ca", "mean": 2.42, "tensor": [[2.41, 0, 0.17], [0, 2.39, 0], [0.14, 0, 2.46]]}, {"site": "Ti", "mean": 6.86, "tensor": [[6.89, -0.06, -0.48], [-0.2, 6.88, -0.67], [0.59, 0.81, 6.79]]}, {"site": "O1", "mean": -3.1, "tensor": [[-1.85, 0, -0.14], [0, -5.4, 0], [0.03, 0, -2.04]]}, {"site": "O2", "mean": -3.09, "tensor": [[-3.72, 0.07, 1.73], [0.08, -1.94, 0], [1.69, 0, -3.6]]}], "infrared_active_frequencies_cm-1": [-35, 22, 45, 94, 160, 166, 179, 219, 224, 255, 265, 283, 308, 325, 350, 375, 429, 437, 481, 493, 496, 522, 526, 538, 567], "permittivity_that_each_adds": null, "other_optical_frequencies_cm-1": [77, 110, 143, 152, 169, 187, 188, 197, 202, 204, 228, 240, 253, 294, 296, 343, 348, 361, 371, 429, 444, 460, 466, 469, 494, 498, 500, 504, 515, 749, 778, 813], "highest_polar_longitudinal_frequency_cm-1": 778}, "measured": ["The measured static permittivity is 170, at 300 K, by low-frequency dielectric measurement (quoted by Železný et al., Physical Review B, 2002).", "The measured electronic permittivity is 5.7, from 6 to 300 K, by infrared reflectivity, on a polydomain single crystal (Železný et al., Physical Review B, 2002).", "A static permittivity can change greatly with temperature where a phonon is soft.", "Measured: electronic permittivity 6 (from n squared).", "Measured: electronic permittivity 6 (300 K).", "Measured: refractive index 2.38 (perovskite, orthorhombic, at 589 nm).", "Measured: refractive index 2.3 (perovskite, orthorhombic, single crystal, at 589 nm, mean of the principal indices).", "Measured: size of the birefringence 0.002 (perovskite, orthorhombic, single crystal, at 589 nm).", "Measured: size of the birefringence 0.017 (perovskite, at 589 nm)."], "structure": {"cell": {"a": 5.451, "b": 7.624, "c": 5.362}, "sites": [["Ca", "4c", 0.0419, 0.25, 0.4912], ["Ti", "4a", 0, 0, 0], ["O", "4c", 0.481, 0.25, 0.5768], ["O", "8d", 0.21, 0.5403, 0.7094]], "relaxed_in": "r²SCAN", "starting_structure": "a measured one from the Crystallography Open Database"}, "ground_state": {"method": "r²SCAN", "program": "dft", "energy_above_hull_meV_per_atom": 0, "magnetic_order": "none"}, "notes_on_the_results": {"notes": ["The static permittivity is too unsure to count as a result. A polar vibration, at 35i cm⁻¹, is too near zero to tell whether the crystal would distort, since for such a vibration a real frequency under 52 cm⁻¹ can't be told from an imaginary one. From the electrons and the real vibrations alone, the static permittivity would be 4808 along a, 757 along b and 13.9 along c, with a mean of 1860.", "The lowest optical vibration's kinetic energy is 52% Ti and 45% O, and the highest one's 100% O.", "By site, the lowest vibration's kinetic energy is 52% Ti and 35% O2.", "The structure's symmetry forbids piezoelectricity."], "on_the_method": {"known_error": "In our tests against measurements, in r²SCAN, electronic permittivities over 5, in transition metals' compounds, were typically 16% too high (12 crystals)."}}, "run_times": {"this_property": ["r²SCAN DFPT Γ-point phonons, permittivity and Born charges with their ground state (20 atoms, 72 k-points, 288-point k-mesh for the field's response in a reduced basis): 4.1 min on 16 vCPUs (AMD EPYC)."]}}